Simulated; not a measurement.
{"formula": "CuBe2F6", "space_group": "C2/c", "property": "magnetic ground state among collinear orders", "method": {"name": "r²SCAN+U (U = 3 eV on Cu)", "program": "dft", "known_error": "It can choose the wrong order, or give one to a crystal that really has none, and on three antiferromagnets of divalent Cu in our tests, r²SCAN with a U made the strongest coupling 1.3 to 1.9 times the measured one. Its competing phases and elements may have used any of our builds. Put on one zero, their energies agreed within 0.13 meV per atom in nine of ten, but about one magnetic run in fifty ended in another state."}, "notes": ["The moments are spins alone, and a site's is that within a sphere whose radius is about 0.4 of its atom's shortest bond.", "A label such as F1 counts that element's sites, in the structure's order.", "In our tests on five chlorides and bromides, the gap in r²SCAN with a U was up to 1.5 eV too narrow. We have tested no fluoride, whose gap may be several eV too narrow."], "caution": "Some of these results are doubtful; see the notes after them.", "values": {"magnetic_order": "antiferromagnetic", "kind_of_order_is_decided_in_this_method": true, "net_moment_μB_per_formula_unit": 0.0, "site_moments_μB": {"Cu": [0.82, -0.82], "F1": [0.03, -0.03], "F3": [0.04, -0.04]}, "list_of_orders": [{"order": "the ground state's order (spins opposed in none of the Cu–Cu pairs at 3.15 Å and all at 5.28 Å)", "energy_meV_per_magnetic_atom": -1.0}, {"order": "spins opposed in half of the Cu–Cu pairs at 3.15 Å and half at 5.28 Å", "energy_meV_per_magnetic_atom": -0.9}, {"order": "spins opposed in all of the Cu–Cu pairs at 3.15 Å and none at 5.28 Å", "energy_meV_per_magnetic_atom": -0.8}, {"order": "spins opposed in none of the Cu–Cu pairs at 3.15 Å and half at 5.28 Å", "energy_meV_per_magnetic_atom": -0.5}, {"order": "parallel spins", "energy_meV_per_magnetic_atom": 0}]}, "structure": {"cell": {"a": 9.249, "b": 8.526, "c": 5.223, "beta": 105.97}, "sites": [["Cu", "4e", 0, 0.1032, 0.25], ["Be", "8f", 0.1955, 0.4205, 0.2269], ["F", "8f", 0.1274, 0.0664, 0.6828], ["F", "8f", 0.1397, 0.4977, 0.4523], ["F", "8f", 0.1457, 0.248, 0.2021]], "relaxed_in": "r²SCAN+U (U = 3 eV on Cu)", "starting_structure": "a calculated one from the Alexandria database"}, "ground_state": {"method": "r²SCAN+U", "program": "dft", "energy_above_hull_meV_per_atom": 25}, "notes_on_the_results": {"notes": ["By their coarse meshes of k-points, the list's energies can be several meV off.", "Spins are parallel out to 5.22 Å, and opposed in all of the Cu–Cu pairs at 5.28 Å and in all at 6.29 Å. The spins form alternating (100) layers, 4.4 Å apart.", "This is the lowest state found from 11 collinear starts. The list's distances and energies, per Cu, are from rougher runs with fewer k-points, on the structure relaxed from parallel spins. With the full k-points, and relaxed only where that promised a gain, this state lies 1.0 meV per Cu below parallel spins. Relaxing this order promised next to no gain, so its structure is the one to which the parallel start relaxed. The list leaves out further states, from −0.4 up.", "The electrons with a U may settle in several states, and this is the lowest that a search found in this cell."]}}